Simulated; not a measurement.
{"formula": "La8IrCu2", "space_group": "C2/m", "property": "orbital make-up of the electronic states", "method": {"name": "r²SCAN, with Löwdin's projections of the states", "program": "our DFT code", "known_error": "In our tests on 61 crystals, our DFT code and VASP agreed within 0.05 eV on a centre and 1 point on a share nine times in ten, but another choice of orbitals often changes a share by 10 to 60% of itself, and typically moves a centre by 0.1 eV, or by 0.3 for an early metal's d and 0.7 for a metal's p."}, "notes": ["Our DFT code projects the states on free atoms' orbitals, made orthogonal by Löwdin's method, and our own script averages over energy, so counts and shares are approximate.", "A shell's centre is the mean energy of the middle 80% of its filled states, over all its element's atoms, and its marks are the means around their 10% and 90% points. Its count includes its share of the bonds, so a formally empty shell has one too.", "Energies are from the Fermi level, and states are counted down to −12 eV, or −17 for La 5d. A shell may have gaps between its marks, so its centre is a mean and needn't be a level. Weight in a distant band can pull a mark far out, and the centre too.", "Densities of states are of both spins, and are converged to about 5%, except beside narrow peaks and in dips. Those at the Fermi level are averaged over about 0.1 eV, so beside a steep edge they take in its tail.", "The rest of the states lies in shells that aren't named, such as most elements' outer s, or in no orbital, as between the atoms. Most metals' empty p shells aren't projected on, so their neighbours' counts and shares take in part of that weight.", "The d shell of La is wide enough to take in part of the neighbours' states, so its weight in the filled states and at the Fermi level can be too high.", "The f shell of La is empty in the free atom, so its count is mixed in from other states, and its weight in the filled states and at the Fermi level depends much on the projection.", "These states are calculated without spin–orbit coupling, which would split Ir 5d."], "structure": {"cell": {"a": 18.385, "b": 5.174, "c": 6.946, "beta": 98.88}, "sites": [["La", "4i", 0.0864, 0, 0.4334], ["La", "4i", 0.1625, 0, 0.9621], ["La", "4i", 0.2982, 0, 0.6585], ["La", "4i", 0.4669, 0, 0.2043], ["Ir", "2a", 0, 0, 0], ["Cu", "4i", 0.3066, 0, 0.2539]], "relaxed_in": "r²SCAN", "starting_structure": "a calculated one from the Alexandria database"}, "values": {"filled_shells": {"La 5d": {"electrons_per_atom": 2.3, "centre_eV": -1.39, "lower_mark_eV": -3.4, "upper_mark_eV": -0.3}, "La 4f": {"electrons_per_atom": 0.1, "centre_eV": -1.27, "lower_mark_eV": -3.2, "upper_mark_eV": -0.2}, "Ir 5d": {"electrons_per_atom": 8.0, "centre_eV": -2.61, "lower_mark_eV": -3.0, "upper_mark_eV": -1.8}, "Cu 3d": {"electrons_per_atom": 9.6, "centre_eV": -3.17, "lower_mark_eV": -3.3, "upper_mark_eV": -3.0}}, "states_at_the_fermi_level_per_eV_per_atom": 0.81, "mean_states_per_eV_per_atom_in_ranges_from_the_fermi_level": {"−1.5 to 0 eV": 1.03, "−0.3 to 0 eV": 0.91, "0 to 0.3 eV": 0.91, "0 to 1.5 eV": 1.4}, "shares_at_the_fermi_level_percent": {"La 5d": 71, "La 4f": 8, "Ir 5d": 3, "Cu 3d": 2, "the rest": 16}, "states_at_the_fermi_level_per_eV_per_atom_of_its_element": {"La 5d": 0.79, "La 4f": 0.093, "Ir 5d": 0.23, "Cu 3d": 0.092}}, "ground_state": {"method": "r²SCAN", "program": "our DFT code", "energy_above_hull_meV_per_atom": 41, "magnetic_order": "none"}, "notes_on_the_results": {"notes": ["Within 1.5 eV of the Fermi level the density of states, per eV and atom and averaged over about 0.1 eV, is highest (2.24) at the upper end of that range. Within 1.5 eV of the Fermi level it is lowest (0.81) at the Fermi level."]}, "run_times": {"this_property": ["Our DFT code, r²SCAN single point with density of states (11 atoms, 245 k-points, 1,690-point k-mesh for the density of states): 2.3 min on 16 vCPUs (Intel Xeon)."]}}